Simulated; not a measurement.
{"formula": "Ba4SbSe2", "space_group": "I4_1/amd", "property": "orbital make-up of the electronic states", "method": {"name": "r²SCAN+rVV10, with Löwdin's projections of the states", "program": "our DFT code", "known_error": "In our tests on 61 crystals, our DFT code and VASP agreed within 0.05 eV on a centre and 1 point on a share nine times in ten, but another choice of orbitals often changes a share by 10 to 60% of itself, and typically moves a centre by 0.1 eV, or by 0.3 for an early metal's d and 0.7 for a metal's p."}, "notes": ["Our DFT code projects the states on free atoms' orbitals, made orthogonal by Löwdin's method, and our own script averages over energy, so counts and shares are approximate.", "A shell's centre is the mean energy of the middle 80% of its filled states, over all its element's atoms, and its marks are the means around their 10% and 90% points. Its count includes its share of the bonds, so a formally empty shell has one too.", "Energies are from the Fermi level, and states are counted down to −17 eV. A shell may have gaps between its marks, so its centre is a mean and needn't be a level. Weight in a distant band can pull a mark far out, and the centre too.", "Densities of states are of both spins, and are converged to about 5%, except beside narrow peaks and in dips. Those at the Fermi level are averaged over about 0.1 eV, so beside a steep edge they take in its tail.", "The rest of the states lies in shells that aren't named, such as most elements' outer s, or in no orbital, as between the atoms. Most metals' empty p shells aren't projected on, so their neighbours' counts and shares take in part of that weight.", "The empty d shell of Ba is projected on for the shares, and not for the counts.", "The d shell of Ba is wide enough to take in part of the neighbours' states, so its weight at the Fermi level can be too high.", "These states are calculated without spin–orbit coupling, which would split Ba 5p, Sb 5p and Se 4p."], "caution": "The crystal's structure or ground state is in some doubt; see the notes after the results.", "structure": {"origin_choice": 2, "cell": {"a": 10.559, "c": 10.281}, "sites": [["Ba", "16h", 0, 0.0679, 0.1954], ["Sb", "4a", 0, 0.75, 0.125], ["Se", "8d", 0, 0, 0.5]], "relaxed_in": "r²SCAN+rVV10", "starting_structure": "a calculated one from the Alexandria database"}, "values": {"filled_shells": {"Ba 5p": {"electrons_per_atom": 6.0, "centre_eV": -14.66, "lower_mark_eV": -15.2, "upper_mark_eV": -14.1}, "Sb 5s": {"electrons_per_atom": 1.8, "centre_eV": -9.0, "lower_mark_eV": -9.2, "upper_mark_eV": -8.9}, "Sb 5p": {"electrons_per_atom": 4.9, "centre_eV": -2.15, "lower_mark_eV": -2.9, "upper_mark_eV": -2.0}, "Se 4p": {"electrons_per_atom": 5.4, "centre_eV": -3.62, "lower_mark_eV": -4.0, "upper_mark_eV": -3.0}}, "states_at_the_fermi_level_per_eV_per_atom": 0.37, "mean_states_per_eV_per_atom_in_ranges_from_the_fermi_level": {"−1.5 to 0 eV": 0.095, "−0.3 to 0 eV": 0.45, "0 to 0.3 eV": 0.37, "0 to 1.5 eV": 0.78}, "shares_at_the_fermi_level_percent": {"Ba 5d": 82, "Se 4p": 2, "Sb 5p": 1, "the rest": 15}, "states_at_the_fermi_level_per_eV_per_atom_of_its_element": {"Ba 5d": 0.53, "Sb 5s": 0.003, "Sb 5p": 0.025, "Se 4p": 0.022}}, "ground_state": {"method": "r²SCAN+rVV10", "program": "our DFT code", "energy_above_hull_meV_per_atom": 101, "magnetic_order": "ferromagnetic"}, "notes_on_the_results": {"notes": ["Within 1.5 eV of the Fermi level the density of states, per eV and atom and averaged over about 0.1 eV, is highest (0.99) at +0.85 eV. Unaveraged, it is under 0.002, as in a gap or a very light band, from about −1.82 to −0.62 eV.", "The remaining notes are on the crystal's structure and ground state.", "DFT often gives a metal weak moments that the real one lacks, so this one's may not be real."]}, "run_times": {"this_property": ["Our DFT code, r²SCAN+rVV10 single point with density of states, 2 runs (14 atoms, 5×5×5 k-mesh, 9×9×9 k-mesh for the density of states, spin-polarised): 62 s to 2.8 min each on 16 vCPUs.", "Of these, the runs added for the analysis of the shells (methods run: r²SCAN+rVV10) used 45 vCPU-minutes.", "Of these, the runs added for the analysis of the Fermi level (methods run: r²SCAN+rVV10) used 17 vCPU-minutes.", "A calculation may also rest on runs that weren't added for it."]}}